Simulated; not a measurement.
{"formula": "LaNiRuSi2", "space_group": "I-4m2", "property": "electric field gradients and quadrupole couplings", "method": {"name": "r²SCAN", "program": "our DFT code", "known_error": "In our tests on 74 crystals, 83 quadrupole couplings of various elements lay typically 10% from the measured ones, and within 25% four times in five, though small ones can be far off."}, "notes": ["The gradients are for atoms at rest. Vzz is the tensor's principal value of largest size. A coupling is the size of eQVzz/h, for the isotope's tabulated quadrupole moment Q (Stone, IAEA, INDC(NDS)-0833, 2021).", "The gradient at Ni is less sure than the known error says. In our repeats of gradients over 0.3 × 10²¹ V/m² that passed our other checks, our DFT code's and VASP's sizes differed by over a quarter at 17 of 48 sites of Ni and 12 of 44 of Ir, against 4% of all others."], "caution": "Some of these results are doubtful; see the notes after them.", "structure": {"cell": {"a": 4.035, "c": 10.475}, "sites": [["La", "2a", 0, 0, 0], ["Ni", "2c", 0, 0.5, 0.25], ["Ru", "2d", 0, 0.5, 0.75], ["Si", "4e", 0, 0, 0.3661]], "relaxed_in": "r²SCAN", "starting_structure": "a calculated one from the Alexandria database"}, "values": {"sites": {"La": {"Vzz_1e21_V_per_m2": -6.24, "asymmetry": 0.0, "Vzz_axis": "along c", "isotope": "139La", "quadrupole_coupling_size_MHz": 31.1, "highest_NQR_line_MHz": 6.66}, "Ni": {"Vzz_1e21_V_per_m2": -2.38, "asymmetry": 0.0, "isotope": "61Ni", "quadrupole_coupling_size_MHz": 9.31, "highest_NQR_line_MHz": 4.66}, "Ru": {"Vzz_1e21_V_per_m2": -5.55, "asymmetry": 0.0, "isotope": "101Ru", "quadrupole_coupling_size_MHz": 61.7, "highest_NQR_line_MHz": 18.5}, "Si": {"Vzz_1e21_V_per_m2": -2.77, "asymmetry": 0.89}}}, "ground_state": {"method": "r²SCAN", "program": "our DFT code", "energy_above_hull_meV_per_atom": 36, "magnetic_order": "none"}, "notes_on_the_results": {"notes": ["At Ni, Ru and Si, a coarser mesh of k-points may change the gradient by up to a quarter, or by 0.04 × 10²¹ V/m² where it is small.", "Where the asymmetry is near 1, Vzz's sign and axis say little."]}, "run_times": {"this_property": ["Our DFT code, r²SCAN single point with electric field gradients, 2 runs (5 atoms): 29 s (2,304 k-points) and 46 s (4,608 k-points) on 4 vCPUs (AMD EPYC)."]}}